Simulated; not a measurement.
{"material": "amorphous SiO₂/largely crystalline HfO₂ with an oxide layer of 50% Pa and 50% Ti, at 3.6×10¹⁴ cations/cm²", "family": "thinner and thicker dipole layers between amorphous silica and largely crystalline hafnia", "design": {"dopant": "Pa", "codopant": "Ti", "share": 50, "cations": 4}, "added_cations_1e14_per_cm2": {"Pa": 1.81, "Ti": 1.81}, "method": "Learned potentials made this structure. NEP89 quenched the two films, and PET-MAD relaxed them, and then, with every mass set to 25 u, melted the middle of the stack at 5000 K, held it at 3200 K for 4.5 ps, cooled it to 1400 K in 9 ps and then to 100 K, and relaxed it. r²SCAN at 500 eV (PAW, Γ point, dipole correction) then relaxed it for up to 12 steps, towards 0.12 eV/Å. Atoms tagged 0 stayed where the potentials put them, and those tagged 2 moved as one body. The undoped stacks' and crystalline oxides' values were calculated beforehand in the DFT code, with the same PAW files. A threshold shift is the vacuum step of a blank, which is the same stack with a layer of HfO₂, less this stack's. The blank's layer has as many cations as this one. What HSE06 adds to the blank is taken from a blank with eight. No cell was tested for whether bonds still join the silica to the hafnia.", "check_against_measurements": "At this dose the method failed its check. With La, Al and Y, mean shifts from the blank were 0.165 V off, where predicting no shift gives 0.166, though the three came out in the measured order. From the stack with no layer, which wasn't the check's zero, they were 0.05 V off. The measured values were interpolated or scaled from other doses, and the other elements and quantities are unchecked at this one. No measured shift was compared for Pa. Measured with Ti alone, in other stacks: about +0.25 V for 1 nm of its oxide (Maeng et al., Applied Physics Letters 96, 082905, 2010).", "limits": "There is no silicon channel, gate metal or fixed charge, and the layer was put at the interface by hand. The potentials have no explicit long-range electrostatics. PET-MAD's energies favour large dipoles more than r²SCAN's do, so it probably exaggerates differences between layers. The slab's free faces can set its gap. The melt's height is fixed by an assumed volume for each oxide, which the added thickness mostly repeats.", "note": "This is one small glass. Its step scatters from glass to glass by 0.6 to 1.2 V, depending on the layer, so only the mean of many is a prediction. A state's shares are as the DFT code divides it among the atoms, and another division would give other shares.", "zero_of_the_shifts": "The blank only adds HfO₂ to HfO₂, which should shift nothing, yet its vacuum step lies 0.21 ± 0.05 V from that of the stack with no layer, for an unknown cause. So the zero of these shifts is unsure by about that much, and those from the blank were mostly more negative than the measured ones. This layer's mean shift is negative from the blank and positive from the stack with no layer, so the calculation doesn't show which way it moves a threshold.", "threshold_shift_of_all_cells_V": {"mean": -0.113, "standard_error": 0.058, "cells": 128, "mean_from_the_stack_with_no_layer": 0.1}, "r2SCAN": {"vacuum_step_hafnia_less_silica_eV": -0.954, "slab_gap_eV": 3.0, "highest_filled_state_shares": {"O": 0.95, "Si": 0.0, "Hf": 0.05, "Pa": 0.0, "Ti": 0.0}, "lowest_empty_state_shares": {"O": 0.1, "Si": 0.0, "Hf": 0.01, "Pa": 0.88, "Ti": 0.0}, "threshold_shift_V": -0.033, "largest_force_left_eV_per_angstrom": 0.092, "dopants": {"Pa": {"effective_coordination_number": 5.1, "oxygen_bond_angstrom": 2.171, "share_of_its_oxygens_on_Si": 0.5, "share_of_its_oxygens_on_Hf": 0.58}, "Ti": {"effective_coordination_number": 3.96, "oxygen_bond_angstrom": 1.809, "share_of_its_oxygens_on_Si": 0.88, "share_of_its_oxygens_on_Hf": 0.12}}, "Si_O_Si_bridges": 41, "oxygens_on_one_Si": 14, "O_O_bonds": 0}, "structure_from_the_learned_potentials": {"cell_angstrom": [10.5, 10.5, 28.0], "elements": "O O O O O O Si O O O O Si O Si O O O O O O Si Si O O O Si O O Si Si O O Si O O O Si Si O O O Si O Si O Si O O O O O Si Si Si O O Si Si O Si O Si O Si O O O Si O O O Si O O O Hf O O O Hf Hf Hf O O O Hf Hf O O O O O O O O O O O Hf O O Hf O Hf O Hf O O Hf Hf O O Hf O O Hf Hf Hf O O O O O Hf Hf Hf O O O O O O Hf O O O Hf Hf O O Hf Hf O O O Pa O Ti Pa O O O O Ti O O O", "tags": "1000110101101101010001000110101111010011010010111001100011011011001000101211222212112122121222211111122121122121211221122221211112122112111222121111111111111", "positions_angstrom": [[0.438, 5.076, 12.793], [0.661, 9.747, 8.192], [6.392, 0.08, 5.927], [7.056, 6.276, 7.816], [9.519, 1.18, 12.032], [6.481, 4.764, 9.779], [3.548, 4.322, 8.438], [7.72, 0.081, 13.421], [1.014, 5.761, 5.569], [2.266, 8.752, 10.25], [10.222, 10.337, 14.366], [2.032, 4.522, 5.868], [5.704, 4.328, 16.834], [6.452, 9.579, 9.982], [0.21, 8.219, 6.074], [8.92, 1.933, 9.471], [8.786, 9.761, 6.916], [3.681, 5.278, 9.685], [6.623, 9.384, 8.341], [3.448, 2.837, 9.086], [7.683, 5.137, 8.747], [7.333, 6.959, 14.032], [4.848, 4.446, 7.469], [6.923, 8.059, 5.991], [3.56, 4.6, 5.216], [10.282, 6.245, 9.575], [4.9, 4.774, 12.401], [0.083, 6.417, 7.98], [1.648, 10.043, 9.443], [8.781, 2.547, 7.941], [7.996, 6.798, 12.502], [2.518, 3.813, 11.979], [3.726, 8.57, 11.0], [7.221, 5.594, 14.962], [0.452, 0.403, 5.813], [0.22, 3.128, 10.912], [10.4, 6.648, 6.37], [6.131, 1.59, 6.494], [1.015, 5.448, 10.267], [9.926, 7.563, 10.445], [1.228, 3.154, 5.419], [1.06, 4.355, 11.478], [7.602, 1.926, 7.053], [0.953, 1.858, 6.38], [4.877, 9.469, 10.296], [5.069, 4.354, 5.862], [8.862, 5.505, 9.784], [7.405, 8.41, 10.582], [6.823, 0.435, 10.875], [2.431, 1.623, 6.989], [10.278, 2.245, 7.434], [10.089, 1.688, 10.616], [9.283, 10.448, 13.058], [3.51, 1.493, 8.181], [5.62, 2.829, 5.542], [5.017, 1.381, 7.648], [8.674, 7.887, 11.459], [6.629, 0.832, 12.473], [8.871, 6.285, 5.884], [3.543, 4.294, 13.157], [0.776, 0.631, 10.265], [7.275, 6.494, 6.225], [6.646, 2.398, 12.904], [1.21, 5.928, 13.945], [2.263, 4.556, 7.48], [8.531, 4.134, 7.809], [3.454, 8.851, 12.567], [10.399, 9.663, 6.746], [6.222, 5.468, 5.47], [3.064, 0.186, 8.991], [2.779, 5.472, 13.984], [7.186, 9.444, 6.806], [7.355, 1.507, 18.956], [4.005, 10.295, 22.772], [2.328, 6.72, 17.172], [9.226, 8.138, 18.698], [9.242, 2.648, 20.77], [7.502, 7.855, 22.726], [7.508, 10.297, 22.775], [5.753, 3.896, 22.354], [5.653, 2.872, 18.584], [7.504, 1.237, 21.249], [7.563, 9.294, 18.864], [2.188, 1.298, 17.169], [4.003, 2.602, 22.722], [0.467, 0.278, 17.608], [4.008, 6.482, 21.248], [9.255, 0.118, 20.961], [9.362, 6.916, 17.093], [4.002, 5.045, 22.78], [0.509, 6.704, 19.081], [2.248, 2.642, 20.769], [0.508, 5.042, 22.784], [9.25, 7.896, 20.769], [5.757, 0.119, 20.957], [7.557, 6.745, 19.021], [9.404, 1.547, 17.31], [5.698, 6.835, 17.197], [2.297, 2.811, 18.632], [4.103, 3.243, 14.262], [3.841, 9.792, 15.328], [5.757, 9.147, 22.347], [5.751, 2.645, 20.766], [3.979, 5.531, 17.527], [7.503, 5.047, 22.784], [9.201, 3.024, 18.639], [2.334, 4.236, 17.125], [0.498, 2.6, 22.725], [9.252, 3.897, 22.359], [5.751, 8.261, 18.593], [5.756, 5.366, 20.964], [3.981, 6.785, 19.141], [7.505, 6.485, 21.254], [4.02, 1.493, 19.097], [5.946, 7.839, 13.948], [2.258, 9.144, 22.347], [0.509, 6.479, 21.252], [7.638, 0.311, 17.332], [1.071, 7.524, 13.704], [2.264, 7.891, 20.762], [7.497, 2.604, 22.727], [4.012, 7.853, 22.72], [9.256, 5.37, 20.972], [2.152, 8.088, 18.624], [4.004, 1.233, 21.247], [0.563, 5.404, 17.38], [9.223, 4.394, 17.098], [9.27, 9.558, 17.009], [0.608, 1.505, 19.202], [0.513, 7.85, 22.719], [0.458, 5.776, 15.357], [2.256, 5.364, 20.962], [9.256, 9.148, 22.352], [1.414, 9.124, 16.7], [7.397, 1.774, 15.725], [0.506, 10.291, 22.778], [7.505, 5.576, 17.237], [3.995, 0.23, 17.067], [3.831, 9.248, 18.485], [2.253, 0.116, 20.958], [0.504, 1.232, 21.252], [2.254, 3.896, 22.354], [0.513, 3.956, 18.852], [5.757, 7.894, 20.762], [0.471, 9.304, 19.023], [10.402, 8.342, 15.283], [9.425, 9.04, 12.294], [5.104, 5.511, 10.752], [6.112, 3.039, 14.908], [4.057, 4.078, 18.937], [4.55, 7.17, 11.01], [5.254, 0.258, 13.109], [8.449, 7.918, 14.753], [4.672, 9.207, 13.857], [7.371, 4.059, 18.704], [5.13, 1.88, 16.823], [5.898, 9.8, 17.128]]}, "structure_after_r2SCAN": {"cell_angstrom": [10.5, 10.5, 28.0], "elements": "O O O O O O Si O O O O Si O Si O O O O O O Si Si O O O Si O O Si Si O O Si O O O Si Si O O O Si O Si O Si O O O O O Si Si Si O O Si Si O Si O Si O Si O O O Si O O O Si O O O Hf O O O Hf Hf Hf O O O Hf Hf O O O O O O O O O O O Hf O O Hf O Hf O Hf O O Hf Hf O O Hf O O Hf Hf Hf O O O O O Hf Hf Hf O O O O O O Hf O O O Hf Hf O O Hf Hf O O O Pa O Ti Pa O O O O Ti O O O", "tags": "1000110101101101010001000110101111010011010010111001100011011011001000101211222212112122121222211111122121122121211221122221211112122112111222121111111111111", "positions_angstrom": [[0.372, 5.042, 12.707], [0.661, 9.747, 8.192], [6.392, 0.08, 5.927], [7.056, 6.276, 7.816], [9.542, 1.402, 12.004], [6.482, 4.725, 9.762], [3.548, 4.322, 8.438], [7.638, 0.264, 13.256], [1.014, 5.761, 5.569], [2.283, 8.714, 10.17], [10.125, 10.553, 14.301], [2.032, 4.522, 5.868], [5.673, 4.642, 16.635], [6.427, 9.7, 9.942], [0.21, 8.219, 6.074], [8.929, 1.931, 9.455], [8.786, 9.761, 6.916], [3.675, 5.292, 9.679], [6.623, 9.384, 8.341], [3.448, 2.837, 9.086], [7.683, 5.137, 8.747], [7.287, 7.159, 13.89], [4.848, 4.446, 7.469], [6.923, 8.059, 5.991], [3.56, 4.6, 5.216], [10.256, 6.32, 9.565], [4.89, 4.958, 12.414], [0.083, 6.417, 7.98], [1.65, 10.033, 9.432], [8.781, 2.547, 7.941], [8.032, 6.942, 12.416], [2.534, 3.911, 11.898], [3.746, 8.594, 10.918], [7.182, 5.778, 14.783], [0.452, 0.403, 5.813], [0.349, 3.164, 10.693], [10.4, 6.648, 6.37], [6.131, 1.59, 6.494], [1.013, 5.576, 10.262], [9.889, 7.684, 10.36], [1.228, 3.154, 5.419], [1.066, 4.403, 11.384], [7.602, 1.926, 7.053], [0.953, 1.858, 6.38], [4.862, 9.579, 10.285], [5.069, 4.354, 5.862], [8.851, 5.553, 9.784], [7.394, 8.588, 10.595], [6.782, 0.62, 10.719], [2.431, 1.623, 6.989], [10.278, 2.245, 7.434], [10.14, 1.736, 10.553], [9.218, 10.657, 12.973], [3.51, 1.493, 8.181], [5.62, 2.829, 5.542], [5.017, 1.381, 7.648], [8.687, 8.063, 11.401], [6.531, 0.991, 12.31], [8.871, 6.285, 5.884], [3.488, 4.468, 13.087], [0.766, 0.594, 10.284], [7.275, 6.494, 6.225], [6.484, 2.556, 12.742], [1.096, 6.077, 13.733], [2.263, 4.556, 7.48], [8.531, 4.134, 7.809], [3.415, 8.826, 12.48], [10.399, 9.663, 6.746], [6.222, 5.468, 5.47], [3.064, 0.186, 8.991], [2.684, 5.686, 13.805], [7.186, 9.444, 6.806], [7.321, 1.853, 18.674], [3.949, 10.634, 22.493], [2.275, 7.017, 16.91], [9.177, 8.508, 18.439], [9.186, 2.988, 20.492], [7.445, 8.194, 22.448], [7.451, 10.637, 22.496], [5.696, 4.235, 22.076], [5.606, 3.212, 18.333], [7.448, 1.577, 20.97], [7.499, 9.646, 18.614], [2.15, 1.583, 16.891], [3.947, 2.942, 22.443], [0.406, 0.594, 17.29], [3.952, 6.822, 20.97], [9.198, 0.458, 20.682], [9.368, 7.248, 16.86], [3.946, 5.385, 22.501], [0.468, 7.05, 18.827], [2.192, 2.981, 20.49], [0.452, 5.381, 22.505], [9.193, 8.235, 20.49], [5.7, 0.459, 20.678], [7.504, 7.103, 18.748], [9.355, 1.874, 17.02], [5.648, 7.157, 16.932], [2.24, 3.115, 18.357], [4.026, 3.447, 14.223], [3.761, 10.036, 15.14], [5.701, 9.487, 22.068], [5.694, 2.985, 20.487], [3.93, 5.85, 17.28], [7.446, 5.386, 22.505], [9.159, 3.325, 18.382], [2.275, 4.531, 16.874], [0.442, 2.939, 22.446], [9.195, 4.236, 22.08], [5.699, 8.593, 18.319], [5.7, 5.706, 20.686], [3.932, 7.127, 18.86], [7.448, 6.825, 20.975], [3.98, 1.823, 18.805], [5.881, 7.974, 13.775], [2.202, 9.484, 22.068], [0.452, 6.819, 20.973], [7.595, 0.639, 17.055], [0.887, 7.644, 13.408], [2.208, 8.231, 20.483], [7.441, 2.943, 22.448], [3.955, 8.192, 22.441], [9.2, 5.709, 20.693], [2.092, 8.421, 18.344], [3.948, 1.573, 20.968], [0.524, 5.71, 17.182], [9.173, 4.724, 16.892], [9.199, 9.868, 16.761], [0.534, 1.83, 18.896], [0.457, 8.19, 22.44], [0.365, 6.033, 15.16], [2.2, 5.703, 20.683], [9.199, 9.488, 22.073], [1.29, 9.357, 16.442], [7.358, 2.06, 15.427], [0.45, 10.63, 22.499], [7.451, 5.88, 17.053], [3.983, 0.572, 16.817], [3.774, 9.584, 18.205], [2.196, 0.455, 20.679], [0.447, 1.571, 20.973], [2.198, 4.235, 22.076], [0.469, 4.277, 18.626], [5.701, 8.234, 20.483], [0.428, 9.665, 18.761], [10.331, 8.51, 15.071], [9.424, 9.241, 12.22], [5.125, 5.553, 10.698], [6.103, 3.382, 14.698], [3.994, 4.406, 18.682], [4.652, 7.244, 10.847], [5.163, 0.338, 12.87], [8.332, 8.167, 14.634], [4.611, 9.347, 13.725], [7.33, 4.4, 18.505], [5.156, 2.197, 16.556], [5.86, 10.11, 16.844]]}, "run_times": ["melt and quench of 2 cells with the learned potential PET-MAD, 64 runs (157 atoms): 2,881 to 5,072 s each on 4 vCPUs (AMD EPYC, Intel Xeon).", "r²SCAN relaxation, 128 runs (157 atoms): 194 to 1,286 s each on 16 vCPUs (AMD EPYC, Intel Xeon).", "HSE06 single point, 4 runs (157 atoms): 409 to 692 s each on 16 vCPUs (AMD EPYC)."]}